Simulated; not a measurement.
{"series": "Core levels of the products of the adsorption of compounds of Ru on bare Mo(110)", "what_changes": "the ligands", "about": "These values are gathered from the members' own records, and the series may have further members that aren't given here. A pair of members is compared in the methods that have both. The methods disagree on it if two put it in opposite orders, each by more than any stated margin, and it's otherwise too close to tell if one is within that margin. Signs are counted likewise. A percentage is null where the mean size is within the margin. Agreement between methods doesn't show that they're right.", "quantities": [{"quantity": "Ru 3d5/2 binding energy from the Fermi level, in eV", "methods_and_checks": ["Plane-wave PAW DFT in VASP 6.6.1, as the difference of total energies with and without a core hole, corrected on a surface for the hole's periodic images. Each functional takes the same structure, which r²SCAN+rVV10 in our DFT code relaxed, mostly from a learned potential's proposal. Each element's binding energies are tied to one measured line, so the functionals' agreement on their size shows little, and it's their changes between members that test them. The runs have a frozen core, and on our test molecules r²SCAN's 2p shifts of Al, Si, P and S were on average 6 to 7% larger than all-electron PySCF's, by up to 0.6 eV, and some metals' were off by as large a share or more. A small shift whose initial- and final-state parts nearly cancel can be off by a larger one. A member with unlike atoms of an element gives the sort that its note names. Unless the quantity names an element, that atom can be of another element from one member to the next, as the one that binds comes first. Outside metals each face has its own zero, its vacuum level, so a change of binding energy between faces includes that of their potentials, and spectra wouldn't show it as it stands. Members can differ in their site and coverage, and their own records have the known errors."], "members": [{"member": "RuO4", "note": "3d5/2 of Ru in O2Ru, bonded to 2 O, and to 4 Mo of the surface; its sort is unchecked against measurements", "r²SCAN": 279.24, "RPBE": 279.24, "PBEsol": 279.25}, {"member": "Ru(dmbd)(CO)3", "note": "3d5/2 of Ru in C8H10O2Ru, bonded to 6 C, and to 2 Mo of the surface; its sort is unchecked against measurements", "r²SCAN": 280.41, "RPBE": 280.37, "PBEsol": 280.32}], "agreement": {"margin": 0.1, "all methods": {"on_each_member's_sign": {"agree": 2, "disagree": 0}, "on_each_pair's_order": {"agree": 1, "disagree": 0}}, "RPBE against r²SCAN": {"on_each_member's_sign": {"agree": 2, "disagree": 0}, "on_each_pair's_order": {"agree": 1, "disagree": 0}, "mean_difference": -0.02, "mean_absolute_difference_as_percent_of_the_mean_size": 0.0, "mean_absolute_difference_in_changes_between_members_as_percent_of_their_mean_size": 3.4}, "PBEsol against r²SCAN": {"on_each_member's_sign": {"agree": 2, "disagree": 0}, "on_each_pair's_order": {"agree": 1, "disagree": 0}, "mean_difference": -0.04, "mean_absolute_difference_as_percent_of_the_mean_size": 0.0, "mean_absolute_difference_in_changes_between_members_as_percent_of_their_mean_size": 8.5}}}, {"quantity": "shift of the named atom's line from the free molecule's, in eV", "methods_and_checks": ["Plane-wave PAW DFT in VASP 6.6.1, as the difference of total energies with and without a core hole, corrected on a surface for the hole's periodic images. Each functional takes the same structure, which r²SCAN+rVV10 in our DFT code relaxed, mostly from a learned potential's proposal. Each element's binding energies are tied to one measured line, so the functionals' agreement on their size shows little, and it's their changes between members that test them. The runs have a frozen core, and on our test molecules r²SCAN's 2p shifts of Al, Si, P and S were on average 6 to 7% larger than all-electron PySCF's, by up to 0.6 eV, and some metals' were off by as large a share or more. A small shift whose initial- and final-state parts nearly cancel can be off by a larger one. A member with unlike atoms of an element gives the sort that its note names. Unless the quantity names an element, that atom can be of another element from one member to the next, as the one that binds comes first. Outside metals each face has its own zero, its vacuum level, so a change of binding energy between faces includes that of their potentials, and spectra wouldn't show it as it stands. Members can differ in their site and coverage, and their own records have the known errors."], "members": [{"member": "RuO4", "note": "3d5/2 of Ru in O2Ru, bonded to 2 O, and to 4 Mo of the surface; counted from free RuO4's Ru bonded to 4 O; its sort is unchecked against measurements", "r²SCAN": -11.77, "RPBE": -11.19, "PBEsol": -10.85}, {"member": "Ru(dmbd)(CO)3", "note": "3d5/2 of Ru in C8H10O2Ru, bonded to 6 C, and to 2 Mo of the surface; counted from free Ru(dmbd)(CO)3's Ru bonded to 7 C; its sort is unchecked against measurements", "r²SCAN": -2.36, "RPBE": -2.39, "PBEsol": -2.16}], "agreement": {"margin": 0.1, "all methods": {"on_each_member's_sign": {"agree": 2, "disagree": 0}, "on_each_pair's_order": {"agree": 1, "disagree": 0}}, "RPBE against r²SCAN": {"on_each_member's_sign": {"agree": 2, "disagree": 0}, "on_each_pair's_order": {"agree": 1, "disagree": 0}, "mean_difference": 0.275, "mean_absolute_difference_as_percent_of_the_mean_size": 4.3, "mean_absolute_difference_in_changes_between_members_as_percent_of_their_mean_size": 6.5}, "PBEsol against r²SCAN": {"on_each_member's_sign": {"agree": 2, "disagree": 0}, "on_each_pair's_order": {"agree": 1, "disagree": 0}, "mean_difference": 0.56, "mean_absolute_difference_as_percent_of_the_mean_size": 7.9, "mean_absolute_difference_in_changes_between_members_as_percent_of_their_mean_size": 7.7}}}, {"quantity": "O 1s binding energy from the Fermi level, in eV", "methods_and_checks": ["Plane-wave PAW DFT in VASP 6.6.1, as the difference of total energies with and without a core hole, corrected on a surface for the hole's periodic images. Each functional takes the same structure, which r²SCAN+rVV10 in our DFT code relaxed, mostly from a learned potential's proposal. Each element's binding energies are tied to one measured line, so the functionals' agreement on their size shows little, and it's their changes between members that test them. The runs have a frozen core, and on our test molecules r²SCAN's 2p shifts of Al, Si, P and S were on average 6 to 7% larger than all-electron PySCF's, by up to 0.6 eV, and some metals' were off by as large a share or more. A small shift whose initial- and final-state parts nearly cancel can be off by a larger one. A member with unlike atoms of an element gives the sort that its note names. Unless the quantity names an element, that atom can be of another element from one member to the next, as the one that binds comes first. Outside metals each face has its own zero, its vacuum level, so a change of binding energy between faces includes that of their potentials, and spectra wouldn't show it as it stands. Members can differ in their site and coverage, and their own records have the known errors."], "members": [{"member": "RuO4", "note": "1s of O, bonded to 3 Mo of the surface; its sort is unchecked against measurements", "r²SCAN": 530.16, "RPBE": 530.23, "PBEsol": 530.43}, {"member": "Ru(dmbd)(CO)3", "note": "1s of O in C8H10O2Ru, bonded to C, and to 2 Mo of the surface; its sort is unchecked against measurements", "r²SCAN": 531.22, "RPBE": 531.25, "PBEsol": 531.44}], "agreement": {"margin": 0.1, "all methods": {"on_each_member's_sign": {"agree": 2, "disagree": 0}, "on_each_pair's_order": {"agree": 1, "disagree": 0}}, "RPBE against r²SCAN": {"on_each_member's_sign": {"agree": 2, "disagree": 0}, "on_each_pair's_order": {"agree": 1, "disagree": 0}, "mean_difference": 0.05, "mean_absolute_difference_as_percent_of_the_mean_size": 0.0, "mean_absolute_difference_in_changes_between_members_as_percent_of_their_mean_size": 3.8}, "PBEsol against r²SCAN": {"on_each_member's_sign": {"agree": 2, "disagree": 0}, "on_each_pair's_order": {"agree": 1, "disagree": 0}, "mean_difference": 0.245, "mean_absolute_difference_as_percent_of_the_mean_size": 0.0, "mean_absolute_difference_in_changes_between_members_as_percent_of_their_mean_size": 4.7}}}, {"quantity": "shift from the substrate's own line, of a surface atom that the species has changed, in eV", "methods_and_checks": ["Plane-wave PAW DFT in VASP 6.6.1, as the difference of total energies with and without a core hole, corrected on a surface for the hole's periodic images. Each functional takes the same structure, which r²SCAN+rVV10 in our DFT code relaxed, mostly from a learned potential's proposal. Each element's binding energies are tied to one measured line, so the functionals' agreement on their size shows little, and it's their changes between members that test them. The runs have a frozen core, and on our test molecules r²SCAN's 2p shifts of Al, Si, P and S were on average 6 to 7% larger than all-electron PySCF's, by up to 0.6 eV, and some metals' were off by as large a share or more. A small shift whose initial- and final-state parts nearly cancel can be off by a larger one. A member with unlike atoms of an element gives the sort that its note names. Unless the quantity names an element, that atom can be of another element from one member to the next, as the one that binds comes first. Outside metals each face has its own zero, its vacuum level, so a change of binding energy between faces includes that of their potentials, and spectra wouldn't show it as it stands. Members can differ in their site and coverage, and their own records have the known errors."], "members": [{"member": "RuO4", "note": "3d5/2 of surface Mo bonded to 10 Mo, and to O of the species; its sort is unchecked against measurements", "r²SCAN": 0.12, "RPBE": 0.08, "PBEsol": 0.08}, {"member": "Ru(dmbd)(CO)3", "note": "3d5/2 of surface Mo bonded to 10 Mo, and to 2 C of the species; its sort is unchecked against measurements", "r²SCAN": -0.23, "RPBE": -0.24, "PBEsol": -0.26}], "agreement": {"margin": 0.1, "all methods": {"on_each_member's_sign": {"agree": 1, "disagree": 0, "too_close_to_tell": 1}, "on_each_pair's_order": {"agree": 1, "disagree": 0}}, "RPBE against r²SCAN": {"on_each_member's_sign": {"agree": 1, "disagree": 0, "too_close_to_tell": 1}, "on_each_pair's_order": {"agree": 1, "disagree": 0}, "mean_difference": -0.025, "mean_absolute_difference_as_percent_of_the_mean_size": 14.3, "mean_absolute_difference_in_changes_between_members_as_percent_of_their_mean_size": 8.6}, "PBEsol against r²SCAN": {"on_each_member's_sign": {"agree": 1, "disagree": 0, "too_close_to_tell": 1}, "on_each_pair's_order": {"agree": 1, "disagree": 0}, "mean_difference": -0.035, "mean_absolute_difference_as_percent_of_the_mean_size": 20.0, "mean_absolute_difference_in_changes_between_members_as_percent_of_their_mean_size": 2.9}}}]}